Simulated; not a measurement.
{"formula": "Na2Ag2NpTe4", "space_group": "C2/m", "property": "magnetic ground state among collinear orders", "method": {"name": "r²SCAN+rVV10", "program": "dft", "known_error": "On compounds of Ce, Yb and the actinides in our tests, it told rightly whether a magnet has a net moment or is an antiferromagnet in 29 of 41, and gave moments to 30 of 43 that have no magnetic order."}, "notes": ["The moments are spins alone, and a site's is that within a sphere whose radius is about 0.4 of its atom's shortest bond.", "A label such as Te1 counts that element's sites, in the structure's order.", "The values with spin–orbit coupling rest on a further run, with no atom moved and the spins started along c. All the others leave it out. A small change in an actinide's spin doesn't show that the coupling matters little.", "A partly filled 5f shell has several states in r²SCAN, and a calculation can end in one that is up to 0.1 eV per atom above the lowest, with another gap and another ranking of the magnetic orders.", "The moments on neptunium are the spins alone, without the orbital moment, which opposes the spin and is usually as large or larger. The real moments on neptunium, and their order, may be quite different, or they may vanish.", "The fillings of the 5f orbitals in these states weren't compared, so some of the difference between them may not be a coupling of the spins."], "caution": "Some of these results are doubtful; see the notes after them.", "structure": {"cell": {"a": 15.858, "b": 4.386, "c": 8.135, "beta": 115.06}, "sites": [["Na", "4i", 0.1317, 0, 0.5752], ["Ag", "4i", 0.3131, 0, 0.0063], ["Np", "2a", 0, 0, 0], ["Te", "4i", 0.2107, 0, 0.2311], ["Te", "4i", 0.5023, 0, 0.7367]], "relaxed_in": "r²SCAN+rVV10", "starting_structure": "a calculated one from the Alexandria database"}, "values": {"magnetic_order": "antiferromagnetic", "kind_of_order_is_decided_in_this_method": true, "net_moment_μB_per_formula_unit": 0.0, "site_moments_μB": {"Np": [3.36, -3.36], "Te1": [0.06, -0.06]}, "with_spin_orbit": {"sizes_of_spin_moments_μB": {"Np": 3.17}}, "without_it_on_the_same_k_points": {"sizes_of_spin_moments_μB": {"Np": 3.36}}, "list_of_orders": [{"order": "the ground state's order (spins opposed in all of the Np–Np pairs at 4.34 Å, all at 8.17 Å and half at 8.25 Å)", "energy_meV_per_magnetic_atom": -9.7}, {"order": "spins opposed in none of the Np–Np pairs at 4.34 Å, all at 8.17 Å and all at 8.25 Å", "energy_meV_per_magnetic_atom": -5.3}, {"order": "spins opposed in all of the Np–Np pairs at 4.34 Å, none at 8.17 Å and half at 8.25 Å", "energy_meV_per_magnetic_atom": -2.1}, {"order": "spins opposed in none of the Np–Np pairs at 4.34 Å, all at 8.17 Å and none at 8.25 Å", "energy_meV_per_magnetic_atom": -1.5}, {"order": "parallel spins", "energy_meV_per_magnetic_atom": 0}]}, "ground_state": {"method": "r²SCAN+rVV10", "program": "dft", "energy_above_hull_meV_per_atom": 20}, "notes_on_the_results": {"notes": ["By their coarse meshes of k-points, the list's energies can be several meV off.", "Spins are opposed in all of the Np–Np pairs at 4.39 Å. The spins form alternating (1 1 −1) layers, 3.9 Å apart.", "This is the lowest state found from seven collinear starts. The list's distances and energies, per Np, are from rougher runs with fewer k-points, on the structure relaxed from parallel spins. With the two compared states relaxed and with the full k-points, this state lies 34 meV per Np below parallel spins. The list leaves out further states, from −1.4 up.", "This order ends lower than in the list, after a relaxation that strains the crystal by up to 1.1% and shifts atoms by up to 0.05 Å.", "The ground state's band edges weren't searched for again with spin–orbit coupling, so its gap with that may be too wide.", "In r²SCAN+rVV10, a gap as narrow as this crystal's is often half the real one, or less."]}}